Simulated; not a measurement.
{"formula": "Ca5SnS6", "space_group": "C2/m", "property": "Seebeck coefficient against doping and temperature", "of": {"carriers": "electrons"}, "method": {"name": "Boltzmann equation at a constant relaxation time, on r²SCAN's bands with spin–orbit coupling", "program": "The DFT code and BoltzTraP2 26.3.1", "known_error": "In our only tests with gaps over 1 eV in r²SCAN, on three oxides and TiCoSb, whose gaps reach 2.2 eV, it fell short of all 14 measured coefficients, typically by a third."}, "notes": ["BoltzTraP2 interpolated the bands from 454 k-points that symmetry leaves distinct, and misses further points near the edges by about 1 meV.", "Each mass is that of one parabolic band with as many electrons and the same conductivity or Seebeck coefficient.", "The values without an axis are for grains of all orientations side by side. In so low a symmetry the axes are the conductivity's principal ones, which are found anew at each doping and temperature.", "While one sign of carrier conducts, the coefficient depends on how the relaxation time changes with energy, and not on its length. The second set of values has scattering in proportion to the density of states, which in doped crystals missed measurements by more, nearly always falling short, and sometimes had the wrong sign.", "The highest power factor is sought among the dopings of 10¹⁷ to 10²¹ per cm³ that give the coefficient the carriers' own sign, and leave the Fermi level within 0.5 eV of the gap.", "Doping only moves the Fermi level in the static crystal's bands, which is crude at 10²¹ per cm³. Phonon drag and polarons are left out, and whether the crystal can be so doped or so heated isn't calculated.", "The remaining notes are on the crystal's structure and ground state.", "The gap in r²SCAN is typically 20 to 30% too narrow, by our tests."], "structure": {"cell": {"a": 7.02, "b": 12.158, "c": 7.015, "beta": 109.49}, "sites": [["Ca", "2a", 0, 0, 0], ["Ca", "4g", 0, 0.3351, 0], ["Ca", "4h", 0, 0.1672, 0.5], ["Sn", "2d", 0, 0.5, 0.5], ["S", "4i", 0.2454, 0, 0.7534], ["S", "8j", 0.2462, 0.1694, 0.247]], "relaxed_in": "r²SCAN", "starting_structure": "a calculated one from the Alexandria database"}, "values": {"net_doping_per_cm3": [1e+18, 1e+19, 1e+20, 1e+21], "seebeck_coefficient_microvolt_per_K": {"300 K": [-510, -314, -136, -31], "600 K": [-601, -403, -212, -62], "900 K": [-651, -453, -259, -89]}, "seebeck_coefficient_with_scattering_by_density_of_states_microvolt_per_K": {"300 K": [-449, -258, -100, -14], "600 K": [-550, -353, -169, -33], "900 K": [-602, -405, -213, -53]}, "seebeck_coefficient_by_axis_microvolt_per_K": {"best conducting": {"300 K": [-506, -310, -135, -35], "600 K": [-599, -401, -211, -68], "900 K": [-652, -454, -260, -97]}, "second": {"300 K": [-506, -310, -135, -31], "600 K": [-599, -401, -211, -57], "900 K": [-649, -451, -257, -89]}, "third": {"300 K": [-518, -321, -140, -28], "600 K": [-604, -407, -215, -60], "900 K": [-652, -454, -258, -82]}}, "conductivity_over_relaxation_time_1e18_per_ohm_m_s": {"300 K": [0.06, 0.6, 6.0, 55], "600 K": [0.059, 0.59, 5.9, 54], "900 K": [0.057, 0.57, 5.7, 52]}, "conductivity_over_relaxation_time_by_axis_1e18_per_ohm_m_s": {"best conducting": {"300 K": [0.064, 0.64, 6.2, 57], "600 K": [0.061, 0.61, 6.0, 56], "900 K": [0.059, 0.59, 5.9, 55]}, "second": {"300 K": [0.062, 0.62, 6.0, 55], "600 K": [0.06, 0.6, 5.9, 53], "900 K": [0.058, 0.57, 5.7, 50]}, "third": {"300 K": [0.055, 0.56, 5.7, 54], "600 K": [0.057, 0.57, 5.7, 52], "900 K": [0.056, 0.56, 5.5, 49]}}, "fermi_level_above_the_conduction_band_bottom_eV": {"300 K": [-0.08, -0.02, 0.06, 0.31], "600 K": [-0.23, -0.1, 0.03, 0.3], "900 K": [-0.39, -0.21, -0.02, 0.29]}, "conductivity_mass_in_electron_masses": {"300 K": [0.47, 0.47, 0.47, 0.51], "600 K": [0.48, 0.48, 0.48, 0.53], "900 K": [0.49, 0.49, 0.49, 0.55]}, "seebeck_mass_in_electron_masses": {"300 K": [1.1, 1.1, 1.2, 1.0], "600 K": [1.1, 1.1, 1.2, 1.1], "900 K": [1.1, 1.1, 1.1, 1.1]}, "highest_power_factor_over_relaxation_time_1e10_W_per_m_K2_s": {"300 K": 11, "600 K": 30, "900 K": 50}, "doping_at_that_power_factor_per_cm3": {"300 K": 1e+20, "600 K": 3e+20, "900 K": 4e+20}, "seebeck_coefficient_at_that_power_factor_microvolt_per_K": {"300 K": -129, "600 K": -139, "900 K": -153}, "gap_of_these_bands_eV": 2.18}, "ground_state": {"method": "r²SCAN", "program": "dft", "energy_above_hull_meV_per_atom": 33, "magnetic_order": "none"}, "notes_on_the_results": {"notes": ["The bands have a gap of 2.18 eV, against a gap of 2.18 eV without spin–orbit coupling.", "Within 0.3 eV of their bottom, the conduction bands have minima at the zone-boundary point k = (0, 1, 0) (one valley) and at the zone-boundary point k = (0.5, 0.5, −0.5) (2 valleys, 0.01 eV higher). Here k is in the reciprocal axes of the conventional cell. Valleys with a barrier of under 15 meV between them count as one."]}, "run_times": {"this_property": ["r²SCAN+SOC single point with band energies, 3 runs (12 atoms, 36 k-points): from 23 s (bands at 46 k-points) to 1.9 min (bands at 280 k-points) on 16 vCPUs (AMD EPYC), summing to 3.2 min.", "BoltzTraP2, band interpolation and Boltzmann transport (12 atoms, 9 bands, 454 irreducible k-points): 6 s on 4 vCPUs (AMD EPYC).", "BoltzTraP2, band interpolation and search for valleys (12 atoms, 9 bands, 454 irreducible k-points): 4 s on 4 vCPUs (AMD EPYC).", "Together these used 52 vCPU-minutes."]}}